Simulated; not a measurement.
{"formula": "Na2Cr2US6", "space_group": "C2/m", "property": "orbital make-up of the electronic states", "method": {"name": "r²SCAN, with Löwdin's projections of the states", "program": "our DFT code", "known_error": "In our tests on 61 crystals, our DFT code and VASP agreed within 0.05 eV on a centre and 1 point on a share nine times in ten, but another choice of orbitals often changes a share by 10 to 60% of itself, and typically moves a centre by 0.1 eV, or by 0.3 for an early metal's d and 0.7 for a metal's p."}, "notes": ["Our DFT code projects the states on free atoms' orbitals, made orthogonal by Löwdin's method, and our own script averages over energy, so counts and shares are approximate.", "A shell's centre is the mean energy of the middle 80% of its filled states, over all its element's atoms, and its marks are the means around their 10% and 90% points. Its count includes its share of the bonds, so a formally empty shell has one too.", "In reality the 5f states of U are much changed by spin–orbit coupling and by correlation, which are left out, so their figures are only a rough guide.", "The shares of the highest filled and the lowest empty state are means over any states that are degenerate with them. Those within 0.3 eV can differ, since a flatter band nearby can outweigh that state.", "The rest of the states lies in shells that aren't named, such as most elements' outer s, or in no orbital, as between the atoms. Most metals' empty p shells aren't projected on, so their neighbours' counts and shares take in part of that weight.", "The d shell of U is wide enough to take in part of the neighbours' states, so its weight in the filled states can be too high.", "The remaining notes are on the crystal's structure and ground state.", "A partly filled 5f shell has several states in r²SCAN, and a calculation can end in one that is up to 0.1 eV per atom above the lowest, with another gap and another ranking of the magnetic orders.", "The ground state's moments on uranium are the spins alone, without the orbital moments that spin–orbit coupling brings. The real moments on uranium, and their order, may be quite different, or they may vanish.", "r²SCAN puts the filled 5f levels of uranium too high and the empty ones too low, so the real gap may be much wider than r²SCAN's.", "The ground state's two gaps alone don't show whether spin–orbit coupling has inverted the bands.", "r²SCAN can choose the wrong magnetic order, or give one to a crystal that really has none."], "caution": "The crystal's structure or ground state is in some doubt; see the notes after the results.", "values": {"filled_shells": {"Cr 3d": {"electrons_per_atom": 4.7, "centre_eV": -2.84, "lower_mark_eV": -5.4, "upper_mark_eV": -1.5}, "U 6d": {"electrons_per_atom": 2.4, "centre_eV": null, "lower_mark_eV": null, "upper_mark_eV": -2.5}, "U 5f": {"electrons_per_atom": 2.9, "centre_eV": -0.88, "lower_mark_eV": -3.0, "upper_mark_eV": -0.1}, "S 3p": {"electrons_per_atom": 4.7, "centre_eV": -3.32, "lower_mark_eV": -4.9, "upper_mark_eV": -1.8}}, "shares_within_0.3_eV_of_the_valence_band_top_percent": {"U 5f": 84, "S 3p": 8, "Cr 3d": 6, "the rest": 2}, "shares_within_0.3_eV_of_the_conduction_band_bottom_percent": {"U 5f": 43, "Cr 3d": 32, "S 3p": 17, "U 6d": 2, "the rest": 7}, "shares_of_the_highest_filled_state_percent": {"U 5f": 82, "S 3p": 16, "Cr 3d": 1, "the rest": 1}, "shares_of_the_lowest_empty_state_percent": {"U 5f": 42, "Cr 3d": 37, "S 3p": 11, "U 6d": 2, "the rest": 8}, "other_spins_edge_below_the_valence_band_top_eV": 1.37, "other_spins_edge_above_the_conduction_band_bottom_eV": 0.89, "top_and_bottom_have_opposite_spins": false}, "structure": {"cell": {"a": 6.244, "b": 11.103, "c": 7.03, "beta": 107.1}, "sites": [["Na", "4g", 0, 0.1622, 0], ["Cr", "4h", 0, 0.3333, 0.5], ["U", "2c", 0, 0, 0.5], ["S", "4i", 0.293, 0, 0.2905], ["S", "8j", 0.2447, 0.1822, 0.7064]], "relaxed_in": "r²SCAN", "starting_structure": "a calculated one from the Alexandria database"}, "ground_state": {"method": "r²SCAN", "program": "our DFT code", "energy_above_hull_meV_per_atom": 21, "magnetic_order": "ferromagnetic", "kind_of_order_is_decided_in_this_method": false}, "notes_on_the_results": {"notes": ["Part of U 6d lies far down, among the s bands, which pull its lower mark down to −13.2 eV, and can pull its centre too, which comes out at −5.68 eV, so neither is given as a value.", "Energies are from the valence-band top, and states are counted down to −12 eV, or −17 for Cr 3d, U 6d and S 3p. A shell may have gaps between its marks, so its centre is a mean and needn't be a level. Weight in a distant band can pull a mark far out, and the centre too.", "The remaining notes are on the crystal's structure and ground state.", "The magnetic order is undecided, since the lowest states are too close to rank with confidence.", "The gap depends on the order: in r²SCAN and on the same k-points, another state, with opposed spins and no net moment, has a gap that is 0.07 eV wider."]}, "run_times": {"this_property": ["Our DFT code, r²SCAN single point with density of states (11 atoms, 180 k-points, 1,089-point k-mesh for the density of states, spin-polarised): 2.2 min on 16 vCPUs (Intel Xeon)."]}}